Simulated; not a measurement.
{"formula": "GaAlAs2", "space_group": "P-4m2", "property": "a calculation that gave no result", "of": {"calculation": "a search for hops corrected by DFT", "settings": {"ion": "Al", "by": "vacancy", "directions": 1}}, "method": {"name": "a search for hops corrected by DFT, for the crystal as relaxed in r²SCAN", "program": "UPET 0.3.1, and the DFT code"}, "notes": ["The remaining notes are on the crystal's structure and ground state.", "The gap in r²SCAN is typically 20 to 30% too narrow, by our tests."], "structure": {"cell": {"a": 4.013, "c": 5.668}, "sites": [["Ga", "1a", 0, 0, 0], ["Al", "1c", 0.5, 0.5, 0.5], ["As", "2g", 0, 0.5, 0.2507]], "relaxed_in": "r²SCAN", "starting_structure": "an ordered model of a disordered alloy, made by putting other elements into a structure from the Materials Project or the Crystallography Open Database and relaxing it with the learned potential PET-OMat"}, "ground_state": {"method": "r²SCAN", "program": "dft", "energy_above_hull_meV_per_atom": 4, "magnetic_order": "none"}, "notes_on_the_results": {"notes": ["No barrier is given for Al by vacancies, since DFT didn't settle the saddle in 10 steps from the learned potential's structure. The search ran in the learned potential PET-MAD, in a supercell of 64 atoms that repeats every 11.4 Å, with the crystal's lattice held. The vacancy is made by removing Al³⁺, against a uniform background charge. A real vacancy may take a lower charge than that. Energies are counted from the vacancy's lowest form, and the potential's values, with the same correction for the cell's size, are in brackets. Those come from structures that the potential relaxed and DFT didn't. The hop calculated in r²SCAN is one of 4.01 Å along a, with its saddle at 2.00 eV (1.49). DFT's steps broke off before they had settled the saddle at 2.00 eV, so that energy is only the last step's, and is no result. The potential's own energies, on structures that it relaxed and DFT didn't, give 1.49 eV. Taken as they stand, DFT's give a path in the ab plane at 2.00 eV, which includes −0.05 eV for the cell's size, from structures that the potential relaxed and DFT didn't. That figure comes from a run that broke down, so it is no result. In the supercell the potential has 1.54 eV for the saddle that limits its own easiest path, and on the same structures, with no atom moved, a second potential, PET-OMat, has 1.33 eV."]}, "run_times": {"this_calculation": ["The learned potential PET-MAD, relaxations and nudged elastic bands for a vacancy's hops (63 atoms, at least 3 paths, minima and saddles relaxed again with 319 atoms): 15 min on 16 vCPUs (AMD EPYC).", "The learned potential PET-MAD, finite-difference Hessian to precondition DFT's steps, 2 runs (63 atoms): 43 s each on 4 vCPUs (Intel Xeon).", "r²SCAN single point, 13 runs (63 atoms, 1 k-point, charged cell): 20 to 37 s each on 4 vCPUs (AMD EPYC), summing to 6.2 min.", "Together these used 4.4 vCPU-hours."]}}